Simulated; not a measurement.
{"formula": "ZnSiSb2", "space_group": "I-42d", "property": "point defect", "of": {"defect": "Sb on Zn's site"}, "method": {"name": "HSE06 supercell at one k-point, with the atoms held where r²SCAN+rVV10 left them after a search in PBEsol, and corrected for its size", "program": "VASP 6.6.1, with our DFT code for the band gap and the permittivities, and pydefect 0.10.1 for the correction"}, "notes": ["Charges from +3 to −3 were calculated, in a supercell of 48 atoms whose images lie 11.2 Å apart. There, at one mean-value k-point, away from Γ, VASP relaxed 24 defect structures with PBEsol, and then, with r²SCAN+rVV10, the best at each charge that the defect held. A relaxation stops, often at its first step in the second functional, once it is predicted to gain under 4 meV more in the first or 8 meV in the second, and that gain is counted. One that runs out of steps may have up to 50 meV left. The size correction (after Kumagai and Oba) uses a static permittivity of 14.8 to 15.1 by axis.", "Only the nearest neighbours are listed, so longer bonds may be left out.", "The remaining notes are on the crystal's structure and ground state.", "Without spin–orbit coupling, a narrow gap in r²SCAN+rVV10 of a compound of Sb, Te, Hg or Tl can be too wide as well as too narrow.", "With spin–orbit coupling a gap in r²SCAN+rVV10 is usually too narrow, so it needn't be nearer the real one than the gap without."], "caution": "Some of these results are doubtful; see the notes after them.", "structure": {"cell": {"a": 6.038, "c": 11.898}, "sites": [["Zn", "4a", 0, 0, 0], ["Si", "4b", 0, 0, 0.5], ["Sb", "8d", 0.2541, 0.25, 0.125]], "relaxed_in": "r²SCAN+rVV10", "starting_structure": "a calculated one from the Alexandria database"}, "values": {"host_band_gap_eV": 1.18, "stable_charges": [2, 1, -1], "further_charges_may_be_stable": true, "transition_levels": [{"charges": "+2/+1", "above_valence_band_eV": 0.25, "below_conduction_band_eV": 0.93}, {"charges": "+1/-1", "above_valence_band_eV": 0.76, "below_conduction_band_eV": 0.41}]}, "ground_state": {"method": "r²SCAN+rVV10", "program": "our DFT code", "energy_above_hull_meV_per_atom": 40, "magnetic_order": "none"}, "notes_on_the_results": {"notes": ["VASP then ran HSE06 on seven of the defect's structures and on the perfect cell, with the atoms held. Those are the states that were stable in r²SCAN or might become so, and the hybrid hasn't tested any other charge. The valence-band top is the perfect cell's highest level, moved by r²SCAN's step from its k-point to the true top, and the gap of 1.2 eV is HSE06's by our DFT code. These values leave out spin–orbit coupling, which narrows the ground state's gap by 0.19 eV.", "As the Fermi level rises through the gap, the defect's charge goes from +2 to +1, then −1. (+2/+1) lies 0.25 eV above the valence-band top and 0.93 eV below the conduction-band bottom. (+1/−1) lies 0.76 eV above the valence-band top and 0.41 eV below the conduction-band bottom. It takes more than one electron at once, but there the charge 0 lies 0.08 eV higher, so near that a negative U isn't shown.", "Counting from the valence-band top, the study from r²SCAN+rVV10's energies, in the same gap, has (+2/+1) at 0.15 eV; (+1/−1) at 0.67 eV; (−1/−3) at 1.17 eV.", "At a charge of +2, with one unpaired electron and 77% of the atoms' spin on five Sb, it has 4 Sb at 2.91 Å, where Zn had 4 Sb at 2.62 Å. At a charge of +1, it has 4 Sb at 2.90 to 2.98 Å, where Zn had 4 Sb at 2.62 Å, and lies 0.3 Å off the site. At a charge of −1, it has 1 Zn at 2.62 Å and 3 Sb at 2.87 to 3.17 Å, where Zn had 4 Sb at 2.62 Å (of which 1 Sb is now 3.28 Å away), and lies 0.9 Å off the site, and one Sb atom has moved 1.2 Å away from the defect's site, and two Sb have formed a bond of 3.20 Å.", "That near the valence-band top, and at so high a charge, (+2/+1) may not lie in the gap at all, given the error of the correction for the cell's size."], "on_the_method": {"known_error": "This sort of defect wasn't checked systematically, but donors' levels deeper than 0.1 eV were 0.3 eV from measured ones on average, and anion vacancies' 0.5 eV."}}, "run_times": {"this_property": ["Our DFT code, r²SCAN single point, 2 runs (8 atoms): 7 s (75 k-points) and 12 s (200 k-points) on 4 vCPUs (AMD EPYC).", "Our DFT code, r²SCAN single point with band energies, 2 runs (8 atoms, 5×5×5 k-mesh): 12 s (bands at 24 k-points) and 17 s (bands at 70 k-points) on 4 vCPUs (AMD EPYC).", "Our DFT code, HSE06 single point with band energies (8 atoms, 75 k-points, bands at 5 k-points): 73 s on 16 vCPUs (Intel Xeon).", "Our DFT code, r²SCAN single point with band energies (8 atoms, 5×5×5 k-mesh, bands at 4 k-points): 13 s on 4 vCPUs (Intel Xeon).", "Our DFT code, r²SCAN DFPT Γ-point phonons, permittivity and Born charges with their ground state (8 atoms, 5×5×5 k-mesh, 9×9×9 k-mesh for the density and further k-points of its own for the field's response): 2.8 min on 16 vCPUs (Intel Xeon).", "pydefect, finite-size charge corrections, 33 runs: 1 to 3 s each on 4 vCPUs (AMD EPYC), summing to 78 s.", "Its runs, timed or not, include those on the perfect crystal, and the semilocal search for the defect's structures."]}}